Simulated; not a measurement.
{"formula": "Zr2Zn2Sn", "space_group": "Cmmm", "property": "optical response and colour of a metal", "method": {"name": "r²SCAN", "program": "dft", "known_error": "In our tests on 21 metals, its reflectance near 633 nm missed the measured one by 4 percentage points in the median, but by 19 to 28 in copper, TiN and AuAl₂, and in an earlier test by 38 in VN."}, "notes": ["The spectrum is that of independent particles, without local fields or spin–orbit coupling. The free electrons' damping isn't calculated, but taken as 0.1 eV. The transitions between bands are smeared by 0.1 eV, and their lifetimes, which would smooth peaks and dips, are left out.", "A reflectance is a flat surface's at normal incidence, and the colour is that of its mirror reflection in daylight. They and ε are means over polarisations. The film is free-standing and has that mean ε, and the sunlight is AM1.5G. The sphere is far smaller than the wavelength, and a value for a range is a mean over photon energy.", "The lowest plasmon is taken as the first energy at which ε₁ rises through zero with an ε₂ under 2, or under 5 if that zero is sharp. The strongest peak of energy loss can lie far higher. Over 8 eV ε₁ often grazes zero, so the plasmon can be many eV wide, and another zero could have counted. Its energy hasn't been tested against measurement."], "structure": {"cell": {"a": 4.294, "b": 13.396, "c": 3.274}, "sites": [["Zr", "4i", 0, 0.122, 0], ["Zn", "4j", 0, 0.2965, 0.5], ["Sn", "2c", 0.5, 0, 0.5]], "relaxed_in": "r²SCAN", "starting_structure": "a calculated one from the Alexandria database"}, "values": {"unscreened_plasma_energy_of_free_electrons_eV": 3.1, "least_unscreened_plasma_energy_over_polarisations_eV": 2.78, "polarisation_of_plasmon_and_onset": "along c", "lowest_plasmon_eV": 15.78, "interband_onset_eV": null, "reflectance_percent": {"450 nm": 49, "550 nm": 49, "633 nm": 54, "650 nm": 55}, "permittivity_at_633_nm": {"ε1": 0.73, "ε2": 22}, "interband_ε2": {"0.5 eV": 24, "0.75 eV": 32, "1 eV": 39, "1.25 eV": 32, "1.5 eV": 28, "2 eV": 21, "3 eV": 16, "5 eV": 10}, "colour_CIELAB": {"L*": 76, "a*": 3, "b*": 1, "C*": 3}, "sunlight_absorbed_by_an_opaque_piece_percent": 45, "daylight_through_a_10_nm_film_percent": 24, "width_of_hyperbolic_range_eV": 0.0, "absorption_of_a_small_sphere_in_water_um2_per_um3": {"400 to 700 nm": 13, "700 to 1350 nm": 4.3}, "mean_interband_ε2_from_800_to_2500_nm": 32}, "ground_state": {"method": "r²SCAN", "program": "dft", "energy_above_hull_meV_per_atom": 53, "magnetic_order": "none"}, "notes_on_the_results": {"notes": ["The free electrons' plasma energy is 3.10 eV (2.9 along a, 2.8 along b and 3.6 along c). The plasmon is given for light polarised along c, where the crystal conducts best. That polarisation's ε₁ first rises through zero at 0.55 eV, but with an ε₂ of 32 that is too damped to count as a plasmon. The lowest zero that is sharp, or has little loss, is the plasmon at 15.78 eV.", "Up to 8 eV, the mean ε₂ of the transitions between bands has local peaks of 39 at 1.0 eV and 10 at 6.3 eV. For light polarised along c, the ε₂ of the transitions between bands is already over 1 at 0.3 eV, the lowest energy that is looked at, so no onset is given. A clear window, in which it stays under 1 just above the plasmon, is looked for only where the plasmon lies under 5 eV.", "At 633 nm, by axis, ε is 2.5 + 20i along a, 0.40 + 20i along b and −0.75 + 25i along c. Depending on the polarisation, it reflects 52% along a, 53% along b and 57% along c, a contrast of 5 points.", "The absorption of a small sphere of it in water has no strong, clear peak between 0.5 and 5 eV, but rises to 51 μm² per μm³ by 5 eV. The sphere's plasmon needs ε₁ near −3.5 and a small ε₂.", "From 2.70 eV to 3.56 eV, ε₁ is negative for one polarisation and positive for another, and that is the widest of several such stretches. But to count as hyperbolic it has to be larger in size than ε₂ in both, and no such range is 0.05 eV wide. Within that stretch it comes nearest at 3.00 eV, where ε is 2.6 + 15i along a, 3.1 + 18i along b and −1.9 + 16i along c."]}, "run_times": {"this_property": ["r²SCAN single point with independent-particle optics (5 atoms, 640 k-points, 320-point k-mesh for the optics, 71 bands, k·p interpolation between the k-points): 52 s on 4 vCPUs (AMD EPYC)."]}}